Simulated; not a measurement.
{"formula": "LiMg2Ga", "space_group": "Fm-3m", "property": "dilute substitutional solute", "of": {"solute": "Au"}, "method": {"name": "r²SCAN supercell, relaxed in a fixed cell and corrected for its strain", "program": "dft", "known_error": "In pure non-magnetic metals, plain r²SCAN missed 22 measured heats of solution by 0.13 eV on average and up to 0.5, 32 changes of volume by 0.6 Å³ and up to 3.8, with transition metals' the worst, and 18 bindings with a vacancy by 0.07 eV and up to 0.2, and all three heats at saturation were 0.3 to 0.7 eV too high; no compound was checked."}, "notes": ["One atom of Au took the place of one of Ga or Li or Mg in a supercell of 48 atoms that repeats every 9.4 Å, and the atoms were relaxed in the fixed cell. Each of three unlike sites was calculated.", "Only the kinds of vacancy beside the solute were calculated, and the host's commonest may be another."], "values": {"replaces": "Ga", "heat_of_solution_from_its_element_eV": -2.07, "chemical_potential_of_the_replaced_atom_for_that_heat_from_its_element_eV": -0.6, "heat_of_solution_at_saturation_eV": -0.33, "change_of_volume_Å3_per_solute_atom": -4.0, "strongest_binding_with_a_neighbouring_vacancy_eV": -0.05, "that_vacancy_is_of": "Li"}, "structure": {"cell": {"a": 6.616}, "sites": [["Li", "4a", 0, 0, 0], ["Mg", "8c", 0.25, 0.25, 0.25], ["Ga", "4b", 0.5, 0.5, 0.5]], "relaxed_in": "r²SCAN", "starting_structure": "a measured one from the Crystallography Open Database"}, "ground_state": {"method": "r²SCAN", "program": "dft", "energy_above_hull_meV_per_atom": 3, "magnetic_order": "none"}, "notes_on_the_results": {"notes": ["Its heat of solution on Ga is −2.07 eV, counted from fcc Au (space group Fm-3m), so dissolving it gives off heat. That is for the growth of the host that favours the solute most, with a chemical potential, counted from the element at 0 K, of −0.60 eV for Ga, in equilibrium with elemental Mg, solid Li₃Mg₄Ga₂ from Alexandria and solid LiMg₄Ga₂ from Alexandria. The heat would be −0.94 eV on Li and −0.78 eV on Mg, in the growth that favours each. At saturation the heat on Ga is −0.33 eV, with chemical potentials, counted from the elements at 0 K, of −1.74 eV for Au and −0.60 eV for Ga, in equilibrium with solid Li₃Mg₄Ga₂ from Alexandria, solid LiMg₄Ga₂ from Alexandria and solid LiMg₂Au from the Materials Project. That heat depends on how stable solid Li₃Mg₄Ga₂ and solid LiMg₄Ga₂ really are, for which only a predicted structure was used. With little or no cost even then, it may dissolve far beyond the dilute limit, or form a compound that isn't listed.", "With the Au on Ga, relaxing moves the nearest atoms: 8 Mg by 0.07 Å inwards; 6 Li by 0.02 Å inwards. The Au stays on the site, and as nearest neighbours has 8 Mg at 2.80 Å and 6 Li at 3.29 Å. By the cell's stress and the host's bulk modulus, each atom of Au would shrink the crystal by 4.0 Å³, or 22% of a mean atom's volume. This state has no moments, and no run started with one on the solute.", "On Li the Au would change the volume by +4.6 Å³, and has 8 Mg at 2.77 Å and 6 Ga at 3.43 Å. On Mg it would change the volume by +2.3 Å³, ends 0.94 Å off the site, and has 4 Li at 2.46 to 2.66 Å, 3 Ga at 2.73 to 2.76 Å and 3 Mg at 2.80 to 2.84 Å.", "Its binding energy with a vacancy of Li at 3.31 Å is −0.05 eV, so they repel. There the Au, which is on Ga, moves 0.04 Å away from the empty site. With other neighbours it is −0.27 eV for Mg at 2.86 Å. Each is counted from the solute and the vacancy in cells of their own, with every cell corrected for its strain. A lone vacancy takes −0.33 eV on Mg and −0.24 eV on Li, in the growth for which the heat of solution is given.", "No site between the atoms was calculated. Each cell was relaxed again after the Au, or a lone vacancy's neighbour, had been pushed 0.3 Å off its place, so that no symmetry could hold it. That lowered the cell's energy by 0.06 eV for the lone Au on Mg, and the results above are for that form. A lower form may still have been missed. Zero-point motion and the entropy of vibrations are left out."]}, "run_times": {"this_property": ["Choice of a supercell: 4 s on 16 vCPUs (Intel Xeon).", "r²SCAN single point, 3 runs (4 atoms, 12×12×12 k-mesh): 4 to 5 s each on 4 vCPUs (Intel Xeon), summing to 13 s.", "r²SCAN single point, 8 runs (144 k-points): from 39 s (47 atoms) to 2.6 min (48 atoms) on 16 vCPUs, summing to 12 min.", "r²SCAN relaxation in a fixed cell, 22 runs (18 k-points): from 10 s (48 atoms, 3 steps) to 94 s (48 atoms, 7 steps) on 16 vCPUs, summing to 15 min.", "Together these used 7.1 vCPU-hours.", "Its runs, timed or not, include those on the perfect crystal, but not any shared ones behind its elements' energies and its competing phases."]}}